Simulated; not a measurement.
{"formula": "SrCd2Sb2", "space_group": "P-3m1", "property": "relaxed structure and ground state", "method": {"name": "LAK", "program": "VASP 6.6.1", "in_general": "The crystal is relaxed with density functional theory in VASP, a plane-wave PAW code, using LAK, a meta-GGA functional, with spin. DFT starts from a learned potential's guess (PET-MAD or PET-OMat) where that lies near the starting structure, and from the starting structure too where the guess goes far. A few collinear magnetic orders are tried wherever a moment survives, and the relaxation keeps the starting symmetry unless such an order lowers it. All this is at 0 K, for perfectly ordered crystals, without zero-point energy, spin–orbit coupling, a Hubbard U or long-range dispersion forces. VASP gives the energies, forces and stresses, and our own optimiser moves the atoms and the cell, with the stress corrected for the finite cutoff."}, "values": {"volume_Å3_per_atom": 32.81, "density_g_per_cm3": 5.63, "formation_energy_eV_per_atom": -0.61, "band_gap_eV": 0.35, "least_direct_gap_eV": 0.39, "magnetic_order": "none"}, "structure": {"cell": {"a": 4.854, "c": 8.038}, "sites": [["Sr", "1a", 0, 0, 0], ["Cd", "2d", "1/3", "2/3", 0.3698], ["Sb", "2d", "1/3", "2/3", 0.7496]], "relaxed_in": "LAK", "starting_structure": "a measured one from the Crystallography Open Database", "before_relaxation": {"space_group": "P-3m1", "cell": {"a": 4.709, "c": 7.822}, "sites": [["Sr", "1a", 0, 0, 0], ["Cd", "2d", "1/3", "2/3", 0.3692], ["Sb", "2d", "1/3", "2/3", 0.7492]]}}, "measured": ["Measured at an unlisted temperature: a = 4.709 Å and c = 7.822 Å (Zeitschrift für Naturforschung B 33, 382, 1978; COD 7221362). The relaxed volume is 9.2% larger. In the measured cell, the relaxed fractional coordinates put every atom within 0.01 Å of its measured place."], "notes_on_the_results": {"notes": ["Relaxed SrCd₂Sb₂: space group P-3m1, 5 atoms in the primitive cell, 32.81 Å³ per atom, 5.63 g/cm³", "Neighbours: Sr has 6 Sb at 3.45 Å [octahedron]. Cd has 4 Sb (3 at 2.96 and 1 at 3.05 Å) and 3 Cd at 3.50 Å. Sb has 4 Cd (3 at 2.96 and 1 at 3.05 Å) and 3 Sr at 3.45 Å.", "Formation energy: −0.610 eV per atom, from fcc Sr (space group Fm-3m), hcp Cd (space group P6_3/mmc) and rhombohedral Sb (space group R-3m).", "Magnetism: no moments survive from a start with parallel spins.", "Band gap (LAK): 0.35 eV, indirect, from Γ to a point near k = (0, 0, 0.16). At their nearest, the two edges' k-points lie 0.12 Å⁻¹ apart. The least direct gap is 0.39 eV, at a point near k = (0, 0, 0.05). Here k is in the reciprocal axes of the conventional cell."]}, "run_times": {"this_calculation": ["VASP, LAK single point, 2 runs (5 atoms): 2.4 min (36 k-points, spin-polarised, light settings) and 2.8 min (144 k-points) on 4 vCPUs (AMD EPYC).", "The learned potential PET-OMat, finite-difference Hessian to precondition DFT's relaxation (5 atoms): 9 s on 4 vCPUs (AMD EPYC).", "VASP, LAK relaxation (5 atoms, 75 k-points, 5 steps): 11 min on 4 vCPUs (AMD EPYC).", "VASP, LAK single point with band energies (5 atoms, 144 k-points, bands at 156 k-points): 18 min on 4 vCPUs (AMD EPYC).", "Together these used 2.3 vCPU-hours."]}}